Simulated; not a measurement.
{"formula": "SrCeN2", "space_group": "R-3m", "property": "large polarons", "method": {"name": "r²SCAN, by Fröhlich's model and Feynman's solution of it, from the band masses, the Born charges and the vibrations at Γ", "program": "dft", "known_error": "In our tests on six simple semiconductors and halides, the electrons' coupling lay within 20% of the value that follows from measurements in five (listed by Devreese, arXiv:cond-mat/0004497) and was half of it in CuCl (whose measured phonon we took from memory), and holes, edges of d or f bands and compounds of Pb, Bi or Po weren't tested."}, "notes": ["A semilocal functional puts the empty 4f levels of Ce too low, which tends to make the screening too strong. An electron in those levels may really stay on one atom, which the model leaves out.", "Masses are in electron masses, at the polar phonons' energy from each band edge, and α is the Fröhlich coupling. The model leaves out short-range forces, which can trap a carrier whatever its α.", "Here k is in the reciprocal vectors of the cell that is given.", "The remaining notes are on the crystal's structure and ground state.", "The gap in r²SCAN is typically 20 to 30% too narrow, by our tests."], "caution": "Some of these results are doubtful; see the notes after them.", "values": {"electron_frohlich_coupling": 4.51, "electron_polaron_binding_meV": null, "electron_polaron_mass_m_e": null, "hole_frohlich_coupling": 1.73, "hole_polaron_binding_meV": 109, "hole_polaron_mass_m_e": 1.5, "mean_longitudinal_polar_phonon_meV": 61}, "structure": {"cell": {"a": 3.638, "c": 17.948}, "sites": [["Sr", "3a", 0, 0, 0], ["Ce", "3b", 0, 0, 0.5], ["N", "6c", 0, 0, 0.2357]], "relaxed_in": "r²SCAN", "starting_structure": "a measured one from the Crystallography Open Database"}, "ground_state": {"method": "r²SCAN", "program": "dft", "energy_above_hull_meV_per_atom": 0, "magnetic_order": "none"}, "notes_on_the_results": {"notes": ["ε∞ is 8.22 and ε₀ is 61.3, and 1/ε∞ − 1/ε₀, as a mean over directions, is 0.105. The longitudinal polar modes that screen most lie at about 62 meV.", "Electrons, at the zone-boundary point k = (0, 0, 1.5): the conductivity mass is 7.6, and α uses ⟨√m⟩² = 8.5. Summed over the polar modes, α is 4.51, and with a mean phonon of 62 meV the length √(ħ/2mω) is 2.7 Å. The polaron is bound by 298 meV, and its mass is 32. With the band's anisotropy, the coupling is taken to add to the polaron's mass as α = 5.12 would in a round band. By direction and band, the masses run from about 4.3 to 15 or more, so one mass stands for them only roughly. The polaron's binding and mass count as no value, and α is rough, since the length is too short for a model that treats the crystal as a continuum.", "Holes, at the zone-boundary point k = (0, 0.5, 1): the conductivity mass is 0.98, and α uses ⟨√m⟩² = 1.2. Summed over the polar modes, α is 1.73, and with a mean phonon of 61 meV the length √(ħ/2mω) is 7.2 Å. The polaron is bound by 109 meV, and its mass is 1.5. With the band's anisotropy, the coupling is taken to add to the polaron's mass as α = 2.07 would in a round band. By direction and band, the masses run from about 0.50 to 2.9 or more, so one mass stands for them only roughly. Another valley at a point near k = (0.29, 0.29, 0.01), 0.09 eV further from the gap, is left out.", "With so narrow a calculated gap, ε∞ and a light band's mass can be far off, and the polarons' values with them."]}, "run_times": {"this_property": ["r²SCAN DFPT Γ-point phonons, permittivity and Born charges with their ground state (4 atoms, 242 k-points, 1,936-point k-mesh for the field's response in a reduced basis, 3,872-point k-mesh for the sum of the electric susceptibility): 3.6 min on 4 vCPUs (AMD EPYC 9R45).", "r²SCAN single point with band energies, 4 runs (4 atoms, 196 k-points): from 5 s (bands at 15 k-points) to 7 s (bands at 98 k-points) on 4 vCPUs (AMD EPYC), summing to 23 s.", "Together these used 16 vCPU-minutes."]}}